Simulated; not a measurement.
{"formula": "Sc4RuIn3", "space_group": "P4/mmm", "property": "Mössbauer parameters", "of": {"nucleus": "99Ru"}, "method": {"name": "r²SCAN", "program": "dft", "known_error": "In our tests its isomer shifts missed 11 measured ones by 0.06 mm/s on average, of a range of 1.9."}, "notes": ["The parameters are for atoms at rest. Velocities are for the γ ray of 89.4 keV. The coupling is eQVzz, for the excited level's tabulated quadrupole moment Q of +231 mb (Stone, IAEA, INDC(NDS)-0833, 2021).", "The hyperfine field rests on the calculated magnetic order, leaves out its orbital and dipolar parts, which can be as large, and isn't given as a value. In our tests on two oxides, with parallel spins, it was 0.9 and 2.9 times the measured one.", "The isomer shift is against Ru metal, from the density at the nucleus by a straight line that is fitted to the measured shifts of 11 sites. Four of those are complex ions, which we calculated in salts of our own choice. We haven't compared this nucleus's calculated couplings with measured ones.", "Spin–orbit coupling is left out, which can move the gradients at and beside In. In our tests it moved some heavy elements' by next to nothing, and Bi's in Bi₂Se₃ by over half.", "The gradients are those of the magnetic state, whose order, uneven filling of the orbitals or slight distortion can give a site a gradient or an asymmetry that the structure's symmetry forbids.", "The remaining notes are on the crystal's structure and ground state.", "r²SCAN can give a metal moments that are too large, or that the real one lacks, and can choose the wrong order."], "structure": {"cell": {"a": 3.297, "c": 15.334}, "sites": [["Sc", "2g", 0, 0, 0.0979], ["Sc", "2g", 0, 0, 0.365], ["Ru", "1c", 0.5, 0.5, 0], ["In", "1d", 0.5, 0.5, 0.5], ["In", "2h", 0.5, 0.5, 0.2329]], "relaxed_in": "r²SCAN", "starting_structure": "a calculated one from the Alexandria database"}, "values": {"sites": {"Ru": {"isomer_shift_mm_per_s": -0.06, "quadrupole_coupling_mm_per_s": 0.51, "Vzz_1e21_V_per_m2": 6.57, "asymmetry": 0, "Vzz_axis": "along c", "contact_hyperfine_field_T": null}}}, "ground_state": {"method": "r²SCAN", "program": "dft", "energy_above_hull_meV_per_atom": 6, "magnetic_order": "antiferromagnetic"}, "notes_on_the_results": {"notes": ["At Ru the calculation gives a contact hyperfine field of zero.", "By Löwdin's projections, Ru's d orbitals hold 7.51 electrons, and dxy + dx²−y² − (dxz + dyz)/2 − dz² is −0.03, with z along the axis of Vzz. These counts move charge from anions to cations, so they compare only between sites with like neighbours, and to about 0.03 electron. A positive imbalance makes Vzz more positive, but uneven p orbitals, which aren't counted, often outweigh it."]}, "run_times": {"this_property": ["r²SCAN single point with electric field gradients, 2 runs (8 atoms, spin-polarised): 60 s (1,176 k-points) and 85 s (2,400 k-points) on 16 vCPUs (AMD EPYC).", "r²SCAN single point (8 atoms, 512 k-points, spin-polarised): 2.5 min on 4 vCPUs (AMD EPYC).", "Together these used 48 vCPU-minutes."]}}